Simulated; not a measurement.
{"formula": "Ba2InSbTe5", "space_group": "Cmc2_1", "property": "Mössbauer parameters", "of": {"nucleus": "121Sb"}, "method": {"name": "r²SCAN+rVV10", "program": "dft", "known_error": "In our tests its isomer shifts missed 16 measured ones by 0.5 mm/s on average, and its quadrupole couplings missed 83 measured ones of various elements, three of them Sb's, by 10% in the median."}, "notes": ["The parameters are for atoms at rest. Velocities are for the γ ray of 37.13 keV. The coupling is eQVzz, for the ground level's tabulated quadrupole moment Q of −543 mb (Stone, IAEA, INDC(NDS)-0833, 2021).", "The isomer shift is against InSb, from the density at the nucleus by a straight line that is fitted to the measured shifts of 16 sites. In our tests that line put InSb itself at +0.47 mm/s, and not at zero. How well it ranks similar crystals hasn't been tested.", "Spin–orbit coupling is left out, which can move the gradients at and beside In, Sb and Te. In our tests it moved some heavy elements' by next to nothing, and Bi's in Bi₂Se₃ by over half.", "The remaining notes are on the crystal's structure and ground state.", "Without spin–orbit coupling, a narrow gap in r²SCAN+rVV10 of a compound of Sb, Te, Hg or Tl can be too wide as well as too narrow."], "structure": {"cell": {"a": 4.576, "b": 20.415, "c": 13.982}, "sites": [["Ba", "4a", 0, 0.1132, 0], ["Ba", "4a", 0, 0.1286, 0.3772], ["In", "4a", 0, 0.4356, 0.243], ["Sb", "4a", 0, 0.216, 0.6657], ["Te", "4a", 0, 0.0475, 0.6273], ["Te", "4a", 0, 0.2826, 0.0229], ["Te", "4a", 0, 0.3068, 0.3228], ["Te", "4a", 0, 0.355, 0.6866], ["Te", "4a", 0, 0.4966, 0.9138]], "relaxed_in": "r²SCAN+rVV10", "starting_structure": "a calculated one from the Alexandria database"}, "values": {"sites": {"Sb": {"isomer_shift_mm_per_s": -6.51, "quadrupole_coupling_mm_per_s": 4.26, "Vzz_1e21_V_per_m2": -9.72, "asymmetry": 0.15, "Vzz_axis": "towards a neighbouring Te"}}}, "ground_state": {"method": "r²SCAN+rVV10", "program": "dft", "energy_above_hull_meV_per_atom": 0, "magnetic_order": "none"}, "notes_on_the_results": {"notes": ["By Löwdin's projections, Sb's valence shell holds 1.93 s and 2.63 p electrons, of which the p orbital along the axis of Vzz holds 0.90 electrons, and the two across it 0.86 each on average. These counts move charge from anions to cations, so they compare only between sites with like neighbours, and to about 0.03 electron. In our tests an imbalance of under 0.2 electron followed the gradient poorly. In a few test crystals an s electron was worth about −19 mm/s of shift, and a p electron +1."]}, "run_times": {"this_property": ["r²SCAN+rVV10 single point with electric field gradients (18 atoms, 81 k-points): 31 s on 16 vCPUs (AMD EPYC).", "r²SCAN+rVV10 single point (18 atoms, 81 k-points): 37 s on 16 vCPUs (AMD EPYC).", "Together these used 18 vCPU-minutes."]}}